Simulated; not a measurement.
{"formula": "CaVO3", "space_group": "C2/c", "property": "electronic permittivity and Born charges", "method": {"name": "HSE06 perturbation theory, with the ions held, on the structure from r²SCAN+U (U = 1 eV on V), in its magnetic order", "program": "dft", "known_error": "In our tests of HSE06 on 15 magnetic insulators, beside four in which it gave no value or didn't finish, the electronic permittivity was typically 6% from the measured one, and no crystal's mean error was much over 10%, except in two compounds of Eu, whose values were 20 and 51% too high."}, "notes": ["The indices and the reflectance, at normal incidence, hold well below the gap and above the vibrations, and the polarisability is by Clausius and Mossotti's relation. A single permittivity is a mean over directions, and the single index and the reflectance follow from the mean electronic permittivity. The principal indices are listed lowest first, and the birefringence is their spread.", "Tensors have x along a and y in the plane of a and b, and a Born tensor is that of the atom at its site's listed position, with a row for each direction of the field. An element's sites are numbered in the structure's order.", "The remaining notes are on the crystal's structure and ground state.", "r²SCAN+U can choose the wrong magnetic order, or give one to a crystal that really has none.", "A U can give moments to a compound with one d electron that really has none, as it does the metal SrVO₃, and VO₂, whose ions really pair.", "With a U, an order of the d orbitals can distort a crystal far more than it really does."], "caution": "Some of these results are doubtful; see the notes after them.", "structure": {"cell": {"a": 9.388, "b": 5.236, "c": 5.263, "beta": 123.71}, "sites": [["Ca", "4e", 0, 0.2429, 0.25], ["V", "4c", 0.25, 0.25, 0], ["O", "4e", 0, 0.7801, 0.25], ["O", "8f", 0.2373, 0.4538, 0.6771]], "relaxed_in": "r²SCAN+U (U = 1 eV on V)", "starting_structure": "a calculated one from the Open Quantum Materials Database"}, "values": {"electronic_permittivity": 5.86, "refractive_index": 2.42, "principal_refractive_indices": [2.345, 2.419, 2.499], "birefringence": 0.154, "reflectance_below_the_gap": 0.173, "electronic_polarisability_Å3_per_formula_unit": 7.95, "electronic_permittivity_tensor": [[5.63, 0, -0.17], [0, 6.24, 0], [-0.17, 0, 5.72]], "born_charges_e": [{"site": "Ca", "mean": 2.47, "tensor": [[2.48, 0, 0.1], [0, 2.52, 0], [0.07, 0, 2.43]]}, {"site": "V", "mean": 6.61, "tensor": [[6.14, -0.73, -0.2], [-0.3, 7.41, -0.04], [-0.32, 1.47, 6.29]]}, {"site": "O1", "mean": -2.83, "tensor": [[-3.93, 0, -1.56], [0, -1.86, 0], [-1.47, 0, -2.71]]}, {"site": "O2", "mean": -3.13, "tensor": [[-2.35, -1.2, 0.83], [-1.06, -4.03, 1.36], [0.86, 1.65, -3.0]]}]}, "ground_state": {"method": "r²SCAN+U", "program": "dft", "energy_above_hull_meV_per_atom": 12, "magnetic_order": "antiferromagnetic"}, "notes_on_the_results": {"notes": ["Where the gap without exact exchange is narrow or closed, as it is here, HSE06's electronic permittivity can be far off.", "The structure's stability wasn't tested in HSE06. In PBEsol+U a vibration at Γ is imaginary, at 77i cm⁻¹.", "The remaining notes are on the crystal's structure and ground state.", "The crystal's relaxation began in space group R-3c with 10 atoms in the primitive cell, and didn't keep that symmetry.", "The crystal lies 12 meV per atom above another structure of this formula, one from the Materials Project in space group P2_1/c."]}, "run_times": {"this_property": ["HSE06 single point (20 atoms, 36 k-points, spin-polarised): 8.0 min on 16 vCPUs (AMD EPYC).", "HSE06 DFPT permittivity and Born charges with their ground state (20 atoms, 36 k-points, further k-points of its own for the field's response, spin-polarised): 17 min on 32 vCPUs (Intel Xeon).", "Together these used 11 vCPU-hours."]}}